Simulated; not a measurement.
{"formula": "Ni2PdB", "space_group": "Cmcm", "property": "orbital make-up of the electronic states", "method": {"name": "r²SCAN, with Löwdin's projections of the states", "program": "our DFT code", "known_error": "In our tests on 61 crystals, our DFT code and VASP agreed within 0.05 eV on a centre and 1 point on a share nine times in ten, but another choice of orbitals often changes a share by 10 to 60% of itself, and typically moves a centre by 0.1 eV, or by 0.3 for an early metal's d and 0.7 for a metal's p."}, "notes": ["Our DFT code projects the states on free atoms' orbitals, made orthogonal by Löwdin's method, and our own script averages over energy, so counts and shares are approximate.", "A shell's centre is the mean energy of the middle 80% of its filled states, over all its element's atoms, and its marks are the means around their 10% and 90% points. Its count includes its share of the bonds, so a formally empty shell has one too.", "Energies are from the Fermi level, and states are counted down to −12 eV, or −17 for B 2p. A shell may have gaps between its marks, so its centre is a mean and needn't be a level. Weight in a distant band can pull a mark far out, and the centre too.", "Densities of states are of both spins, and are converged to about 5%, except beside narrow peaks and in dips. Those at the Fermi level are averaged over about 0.1 eV, so beside a steep edge they take in its tail.", "The rest of the states lies in shells that aren't named, such as most elements' outer s, or in no orbital, as between the atoms. Most metals' empty p shells aren't projected on, so their neighbours' counts and shares take in part of that weight."], "structure": {"cell": {"a": 2.962, "b": 8.32, "c": 6.663}, "sites": [["Ni", "8f", 0, 0.1468, 0.0657], ["Pd", "4c", 0, 0.4311, 0.25], ["B", "4c", 0, 0.7249, 0.25]], "relaxed_in": "r²SCAN", "starting_structure": "a calculated one from the Alexandria database"}, "values": {"filled_shells": {"Ni 3d": {"electrons_per_atom": 8.8, "centre_eV": -1.97, "lower_mark_eV": -4.4, "upper_mark_eV": -0.6}, "Pd 4d": {"electrons_per_atom": 9.2, "centre_eV": -3.51, "lower_mark_eV": -5.8, "upper_mark_eV": -1.0}, "B 2p": {"electrons_per_atom": 2.7, "centre_eV": -4.8, "lower_mark_eV": -6.9, "upper_mark_eV": -2.0}}, "states_at_the_fermi_level_per_eV_per_atom": 0.59, "mean_states_per_eV_per_atom_in_ranges_from_the_fermi_level": {"−1.5 to 0 eV": 1.64, "−0.3 to 0 eV": 0.66, "0 to 0.3 eV": 0.53, "0 to 1.5 eV": 0.37}, "shares_at_the_fermi_level_percent": {"Ni 3d": 63, "Pd 4d": 15, "B 2p": 11, "the rest": 11}, "states_at_the_fermi_level_per_eV_per_atom_of_its_element": {"Ni 3d": 0.74, "Pd 4d": 0.35, "B 2p": 0.27}}, "ground_state": {"method": "r²SCAN", "program": "our DFT code", "energy_above_hull_meV_per_atom": 49, "magnetic_order": "none"}, "notes_on_the_results": {"notes": ["Within 1.5 eV of the Fermi level the density of states, per eV and atom and averaged over about 0.1 eV, is highest (2.57) at −1.10 eV. It stays above half of that from −1.53 to −0.38 eV, which reaches beyond those 1.5 eV. Within 1.5 eV of the Fermi level it is lowest (0.28) at the upper end of that range."]}, "run_times": {"this_property": ["Our DFT code, r²SCAN single point with density of states (8 atoms, 1,014 k-points, 5,290-point k-mesh for the density of states): 31 s on 16 vCPUs (AMD EPYC)."]}}